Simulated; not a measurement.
{"formula": "AgCrS2", "space_group": "P6_3/mmc", "property": "band gap", "method": {"name": "HSE06, without phonons or spin–orbit coupling", "program": "dft", "known_error": "In our tests on 44 magnetic insulators of 3d metals, HSE06 missed the measured gap, mostly an edge of absorption, by 0.7 eV on average, and was usually too wide."}, "notes": ["HSE06's band edges were sought on its k-mesh, at points where the ground state's bands lie at or near their edges, and where its own levels pointed to a narrower gap. So a place that symmetry doesn't fix is usually taken from those bands, and is only rough.", "HSE06 can open a false gap in a magnetic chalcogenide, pnictide or intermetallic compound of V, Cr, Fe, Co or Ni that is really a metal, or make a real gap far too wide: in one of our tests three times the measured one.", "Coordinates of k are in the reciprocal axes of the conventional cell.", "The remaining notes are on the crystal's structure and ground state.", "r²SCAN can choose the wrong magnetic order, or give one to a crystal that really has none."], "structure": {"cell": {"a": 3.527, "c": 14.537}, "sites": [["Ag", "2c", "1/3", "2/3", 0.25], ["Cr", "2a", 0, 0, 0], ["S", "4f", "1/3", "2/3", 0.0875]], "relaxed_in": "r²SCAN", "starting_structure": "a calculated one from the Alexandria database"}, "values": {"band_gap_eV": 1.97, "gap_type": "indirect", "valence_top_at": "Γ", "conduction_bottom_at": "near k = (0.32, 0, 0.04)", "least_direct_gap_eV": 2.52, "least_direct_gap_at": "Γ"}, "ground_state": {"method": "r²SCAN", "program": "dft", "energy_above_hull_meV_per_atom": 0, "band_gap_eV": 1.36, "magnetic_order": "antiferromagnetic"}, "run_times": {"this_property": ["HSE06 single point with band energies (8 atoms, 72 k-points, bands at 2 k-points, spin-polarised): 24 s on 16 vCPUs (AMD EPYC)."]}}